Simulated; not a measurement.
{"formula": "KLiMgO2", "space_group": "C2/m", "property": "effective masses", "method": {"name": "r²SCAN without spin–orbit coupling or phonons, as the bare bands' conductivity masses, averaged over each edge's carriers at 300 K", "program": "The DFT code and BoltzTraP2 26.3.1", "known_error": "We have no test on bands as narrow as its holes', whose masses depend strongly on the functional, and whose real carriers often hop as small polarons, while in our tests the electrons' masses of 12 semiconductors were 8% off HSE06's."}, "notes": ["A carrier's mass is the harmonic mean over directions.", "The distance to the next band is the least at one k-point, among the states within 0.1 eV of the edge.", "Coordinates of k are in the reciprocal axes of the conventional cell.", "The remaining notes are on the crystal's structure and ground state.", "The gap in r²SCAN is typically 20 to 30% too narrow, by our tests."], "structure": {"cell": {"a": 10.812, "b": 3.348, "c": 8.258, "beta": 120.12}, "sites": [["K", "4i", 0.1607, 0, 0.1309], ["Li", "4i", 0.3361, 0, 0.5525], ["Mg", "4i", 0.0408, 0, 0.6803], ["O", "4i", 0.1557, 0, 0.5549], ["O", "4i", 0.4601, 0, 0.1961]], "relaxed_in": "r²SCAN", "starting_structure": "a calculated one, made by putting other elements into a structure from the Materials Project or the Crystallography Open Database and relaxing it with the learned potential PET-OMat"}, "values": {"electron_mass_mₑ": 0.47, "electron_masses_by_direction_mₑ": {"at 14° from the normal to the ab plane": 0.46, "at 14° from a": 0.47, "along b": 0.48}, "electron_density_of_states_mass_mₑ": 0.46, "effective_density_of_conduction_states_at_300_K_per_cm3": 7.9e+18, "conduction_bottom_at": "Γ", "distance_to_the_next_conduction_band_eV": 2.11, "hole_mass_mₑ": 4.5, "hole_masses_by_direction_mₑ": {"along c": 2.4, "along b": 7.3, "normal to the bc plane": 9.4}, "hole_density_of_states_mass_mₑ": 8.9, "effective_density_of_valence_states_at_300_K_per_cm3": 6.7e+20, "valence_top_at": "near k = (0, 0.36, 0.5)", "distance_to_the_next_valence_band_eV": 0.03}, "ground_state": {"method": "r²SCAN", "program": "dft", "energy_above_hull_meV_per_atom": 11, "magnetic_order": "none"}, "run_times": {"this_property": ["r²SCAN single point with band energies, 2 runs (10 atoms, 81 k-points): 5 s (bands at 1 k-point) and 8 s (bands at 124 k-points) on 4 vCPUs (AMD EPYC).", "r²SCAN single point with band energies, 4 runs (10 atoms, 81 k-points): from 6 s (bands at 261 k-points) to 7 s (bands at 320 k-points) on 16 vCPUs (AMD EPYC), summing to 26 s.", "BoltzTraP2, band interpolation and Boltzmann transport (10 atoms, 7 bands, 646 irreducible k-points): 12 s on 4 vCPUs (Intel Xeon).", "Together these used 8.6 vCPU-minutes."]}}